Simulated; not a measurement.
{"kind": "a ferroelectric domain wall's energy and its barrier to moving", "material": "AlN", "phase": "wurtzite (P6₃mc), whose non-polar parent has flat hexagonal layers. That phase is assumed, and needn't be the stable one, nor switch in practice", "condition": "a bulk crystal strained across its polar axis, by +3% in both directions, with c relaxed, as in a film", "wall": "180° wall on (10-10), the zigzag inversion boundary IDB*", "method": "Plane-wave PAW DFT at 0 K, with no applied field and no zero-point energy, in our DFT code, whose builds are named with the runs below. The main method is r²SCAN+rVV10, on whose forces the structures were relaxed. The periodic cell has 36 sites and two walls, and is 25 Å long. Its first two vectors are the single domain's, and its third was free, under that domain's own stress, so that the energies are enthalpies. The two domains were joined at a plane and relaxed, from 3 starts. The learned potential PET-MAD then relaxed 15 shaken or shifted copies of one wall, and found no other low form that passed our tests. The step is a climbing elastic band of 7 images, on which one wall moves by 2.77 Å to its next like place, everywhere at once. PET-MAD relaxed 4 starting paths, and DFT 1 of them, with steps that the potential proposed. All that was done again in r²SCAN and PBEsol, each from its own relaxed crystal. The values in LDA and HSE06 are single points on the main method's structures, stretched to each one's own lattice, which tend to agree better than separate relaxations would. Our DFT code's energies are on a 4×6×1 k-mesh through Γ, where the relaxations had it shifted, at a cutoff of 540 eV (510 in HSE06). Its search for lower electronic states was on for each of those points, which were closed shells, without spin. A real wall moves far more easily, by small nuclei and with the help of heat.", "numerical_checks": "In a few early wurtzites and PbTiO₃, VASP's wall energies and barriers on the same structures lay within 3% of these. In 19 walls a search three times as wide changed no energy by over 0.1%, and lowered no barrier by over 3.4 mJ/m² (7%). In short cells of 17 wurtzites and PbTiO₃ the RPA's wall energies lay 3 to 14% over r²SCAN's, and its barriers within 9%. In AgI, CuI and CuBr its energies were 25 to 290% higher, and its barriers up to 41%. In nine fluorites its energies lay within 3%, but for the Pbca wall's, which were about 10 mJ/m² (35 to 71%) lower, and its barriers were up to 54% higher. In longer cells GaN's values moved by under 1%, and the energy and barrier of PbTiO₃'s 90° wall by 1.5 and 11%.", "series": ["The 180° wall on (10-10), the zigzag inversion boundary IDB*, in bulk AlN that is strained across its polar axis, changing the biaxial strain"], "lab_check": "No measured barrier or binding energy was found, nor any directly measured wall energy, so those are unchecked. The main method met five of six marks on walls' structure and gap, which were set beforehand. At GaN's (10-10) wall one domain's Ga layers lie 7.5 pm along c from the other's N layers, against a measured 8 ± 1 (7% less), and the wall expands by 4.7 pm, against 0 ± 4, which is the miss (1.7% of the planes' spacing; Labat et al., doi:10.1021/acsnano.5b03857). That plane is lower than (11-20), as is seen. The gap there is unchanged within 0.4%, where luminescence suggests a fall of 0.55% (arXiv:1607.04036). That met its mark only barely, so small changes of a gap shouldn't be trusted. In GaN with 31% Sc, the steps between facing columns are 2% larger for the metals, and 15% smaller for N, than those imaged in a film that its authors modelled at that share (arXiv:2312.08645).", "wall_energy_mJ_per_m2": {"r²SCAN+rVV10": 220.1, "r²SCAN": 210.9, "PBEsol": 213.8, "LDA": 225.2, "HSE06": 213.7}, "barrier_to_one_step_mJ_per_m2": {"r²SCAN+rVV10": 386.3, "r²SCAN": 389.6, "PBEsol": 344.6, "LDA": 361.2, "HSE06": 381.1}, "agreement": "The methods agree on the sign of the wall's energy, and span 6% of the largest value. The methods agree on the sign of the barrier, and span 12% of the largest value.", "frame": "The wall lies in the xy plane, with the domain A above it and B below, and a step moves it upwards, so that B grows. From the non-polar parent, A's cations are shifted against its anions towards +x, and B's towards −x, and at a 90° wall both towards +z as well. A row is a line of atoms along x.", "in_r²SCAN+rVV10": {"single_domain": {"lattice_Å": {"a": 3.197, "c": 4.882}, "tensile_stress_GPa": {"a": 12.9, "c": 0.0}, "change_of_polarisation_as_the_wall_passes_by_Berry_phases_µC_per_cm2": 241.7}, "expansion_across_the_wall_pm": 4, "offset_of_A's_cation_lattice_from_B's_along_x_and_y_pm": [64, 0], "rows_across_the_wall": {"columns": "element, height above the wall (Å), shift along x (Å) from the middle of its three anions in the basal plane and the two along c", "rows": ["Al -4.6 -0.535", "Al -3.7 -0.539", "Al -1.8 -0.535", "Al -0.9 -0.433", "Al 0.9 0.433", "Al 1.8 0.534", "Al 3.7 0.539", "Al 4.6 0.535", "Al 6.5 0.536"]}, "bonds_and_charges": {"about": "An ion's neighbours are the counter-ions within 1.27 times the mean of its three shortest bonds.", "in_a_domain": {"Al": {"ions_by_number_of_neighbours": {"4": 2}, "shortest_mean_longest_bond_Å": [1.905, 1.918, 1.922], "least_and_most_Bader_charge": [2.5, 2.5]}, "N": {"least_and_most_Bader_charge": [-2.5, -2.5]}}, "within_2.9_Å_of_the_wall": {"Al": {"ions_by_number_of_neighbours": {"4": 4}, "shortest_mean_longest_bond_Å": [1.9, 1.915, 1.932], "least_and_most_Bader_charge": [2.5, 2.5]}, "N": {"least_and_most_Bader_charge": [-2.5, -2.49]}}, "the_same_at_the_top_of_the_step": {"Al": {"ions_by_number_of_neighbours": {"4": 5}, "shortest_mean_longest_bond_Å": [1.879, 1.929, 2.327], "least_and_most_Bader_charge": [2.49, 2.5]}, "N": {"least_and_most_Bader_charge": [-2.51, -2.48]}}}, "step": {"wall's_area_in_the_cell_Å2": 15.6, "images'_energies_meV": [0, 50, 243, 376, 332, 339, 376, 197, 0], "share_of_the_step's_dipole_by_formal_charges": [0.0, 0.06, 0.17, 0.33, 0.43, 0.58, 0.67, 0.86, 1.0], "furthest_move": "Al, by 0.62 Å", "order": "The cell's 2 moving rows go one after another.", "field_that_would_tilt_every_image_below_the_start_to_first_order_MV_per_cm": 22.0}}, "in_r²SCAN": {"lattice_Å": {"a": 3.2, "c": 4.89}, "tensile_stress_GPa": {"a": 12.9, "c": 0.0}, "change_of_polarisation_as_the_wall_passes_by_Berry_phases_µC_per_cm2": 241.9}, "in_PBEsol": {"lattice_Å": {"a": 3.206, "c": 4.883}, "tensile_stress_GPa": {"a": 11.9, "c": 0.0}, "change_of_polarisation_as_the_wall_passes_by_Berry_phases_µC_per_cm2": 237.9}, "band_edges": {"about": "On the k-mesh, with the potentials lined up in the middles of the domains.", "r²SCAN+rVV10": {"gap_of_a_single_domain_eV": 4.259, "gap_of_the_cell_with_walls_eV": 4.158, "shifts_of_its_valence_and_conduction_edges_eV": [0.07, -0.03]}, "HSE06": {"gap_of_a_single_domain_eV": 4.992, "gap_of_the_cell_with_walls_eV": 4.891, "shifts_of_its_valence_and_conduction_edges_eV": [0.07, -0.03]}}, "structure_in_r²SCAN+rVV10": {"about": "The atoms within 5.5 Å of the plane where the domains were joined, in Å.", "cell": [[4.882, 0.0, 0.0], [0.0, 3.197, 0.0], [-0.001, 1.6, 24.986]], "atoms": ["Al -0.327 1.598 -4.624", "N 2.649 1.598 -4.627", "Al 2.111 0.000 -3.709", "N 0.208 0.000 -3.703", "Al -0.329 0.000 -1.851", "N 2.653 0.000 -1.861", "Al 2.129 1.599 -0.959", "N 0.197 1.599 -0.952", "Al 0.296 1.599 0.970", "N 2.228 1.599 0.963", "Al 2.755 3.197 1.862", "N -0.228 3.197 1.872", "Al 0.315 3.197 3.720", "N 2.218 3.197 3.714", "Al 2.753 1.599 4.635", "N -0.223 1.599 4.638"]}, "run_times": ["r²SCAN+rVV10 relaxation of the unit cell in our DFT code, with starts or steps proposed by the learned potential PET-MAD, and its Berry phases, 2 runs (4 atoms): 26 to 29 s each on 8 vCPUs (AMD EPYC).", "r²SCAN+rVV10 relaxations and elastic bands of a clean wall in our DFT code, with starts or steps proposed by the learned potential PET-MAD (36 atoms): 211 s on 8 vCPUs (AMD EPYC).", "r²SCAN+rVV10 single points in our DFT code, with a search for lower electronic states (36 atoms): 41 s on 8 vCPUs (AMD EPYC).", "LDA relaxation of the unit cell in our DFT code, with starts or steps proposed by the learned potential PET-MAD, and its Berry phases, 2 runs (4 atoms): 17 to 18 s each on 8 vCPUs (AMD EPYC).", "LDA single points in our DFT code, with a search for lower electronic states (36 atoms): 15 s on 8 vCPUs (AMD EPYC).", "HSE06 relaxation of the unit cell in our DFT code, with starts or steps proposed by the learned potential PET-MAD, 2 runs (4 atoms): 19 to 21 s each on 8 vCPUs (AMD EPYC).", "HSE06 single points in our DFT code, with a search for lower electronic states (36 atoms): 20 s on one H100.", "r²SCAN relaxation of the unit cell in our DFT code, with starts or steps proposed by the learned potential PET-MAD, and its Berry phases, 2 runs (4 atoms): 22 to 31 s each on 8 vCPUs (AMD EPYC).", "r²SCAN relaxations and elastic bands of a clean wall in our DFT code, with starts or steps proposed by the learned potential PET-MAD (36 atoms): 224 s on 8 vCPUs (AMD EPYC).", "r²SCAN single points in our DFT code, with a search for lower electronic states (36 atoms): 20 s on 8 vCPUs (AMD EPYC).", "PBEsol relaxation of the unit cell in our DFT code, with starts or steps proposed by the learned potential PET-MAD, and its Berry phases, 2 runs (4 atoms): 20 to 22 s each on 8 vCPUs (AMD EPYC).", "PBEsol relaxations and elastic bands of a clean wall in our DFT code, with starts or steps proposed by the learned potential PET-MAD (36 atoms): 155 s on 8 vCPUs (AMD EPYC).", "PBEsol single points in our DFT code, with a search for lower electronic states (36 atoms): 17 s on 8 vCPUs (AMD EPYC)."]}